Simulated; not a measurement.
{"formula": "CaRu2O6", "space_group": "Pnma", "property": "relaxed structure and formation energy", "method": {"name": "r²SCAN", "program": "dft", "known_error": "On oxides and halides in our tests, it missed measured formation enthalpies by 0.07 eV per atom and volumes by 1% on average. Its competing phases and elements may have used any of our builds. Put on one zero, their energies agreed within 0.13 meV per atom in nine of ten, but about one magnetic run in fifty ended in another state."}, "notes": ["A learned potential took the relaxation's first steps, and DFT finished it. No distortion of lower symmetry was looked for, except any that an order of spins or orbitals brings, so the crystal may be unstable against one.", "The hull is built from a list of measured and predicted phases of these elements, in the same method. Most of those were relaxed by a learned potential and then loosely by DFT, which in a few left the potential's cell as it was.", "In our tests the cohesive energies of 22 transition metals missed by 0.4 eV per atom on average, and a compound carries its elements' errors in proportion.", "A label such as O1 counts that element's sites, in the structure's order.", "The formation energy is relative to fcc Ca, hcp Ru and O₂ molecules.", "The calculation leaves out spin–orbit coupling, which is strong on Ru, and can change or remove the moments, and with them the order and any gap.", "r²SCAN can choose the wrong magnetic order, or give one to a crystal that really has none."], "caution": "Some of these results are doubtful; see the notes after them.", "values": {"formation_energy_eV_per_atom": -1.658, "energy_above_hull_meV_per_atom": 0, "cohesive_energy_eV_per_atom": 5.18, "band_gap_eV": 0.41, "gap_is_direct": true, "least_direct_gap_eV": 0.41, "density_g_per_cm3": 5.38, "volume_Å3_per_atom": 11.59, "magnetic_order": "antiferromagnetic", "kind_of_order_is_decided_in_this_method": true, "net_moment_μB_per_formula_unit": 0.0, "dimensions_of_bonding": 3, "is_polar": false, "nearest_neighbours_Å": {"Ru–O": 1.9, "Ca–O": 2.37}, "neighbours": {"Ca": "8 O at 2.37 to 2.49 Å", "Ru": "6 O at 1.90 to 1.99 Å [RuO₆ octahedron, angles 79 to 99°]", "O1": "2 Ru at 1.93 Å (144° apart) and 1 Ca at 2.37 Å", "O2": "2 Ru at 1.92 Å (142° apart) and 1 Ca at 2.37 Å", "O3": "2 Ru at 1.98 and 1.99 Å (101° apart) and 2 Ca at 2.39 and 2.47 Å", "O4": "2 Ru at 1.90 Å (140° apart) and 1 Ca at 2.49 Å"}, "shortest_distances_of_other_pairs_Å": {"Ru–Ru": 3.07, "Ca–Ru": 3.32, "Ca–Ca": 3.81}, "lowest_mixture_of_other_formulas": [{"formula": "Ca2Ru2O7", "space_group": "Ima2", "share_of_atoms": 0.611, "formation_energy_eV_per_atom": -1.983, "structure_is_by_analogy": true}, {"formula": "Ru2O5", "space_group": "C2/c", "share_of_atoms": 0.389, "formation_energy_eV_per_atom": -1.031, "structure_is_from": "Alexandria"}], "energy_above_that_mixture_meV_per_atom": -45}, "structure": {"cell": {"a": 10.782, "b": 7.309, "c": 5.294}, "sites": [["Ca", "4c", 0.0456, 0.25, 0.0452], ["Ru", "8d", 0.1394, 0.501, 0.5589], ["O", "4c", 0.1446, 0.25, 0.4457], ["O", "4c", 0.3744, 0.25, 0.1733], ["O", "8d", 0.0231, 0.5418, 0.2742], ["O", "8d", 0.2177, 0.0627, 0.8676]], "relaxed_in": "r²SCAN", "before_relaxation": {"source": "a guess, made by putting other elements into another crystal's structure, and relaxing or resizing it with learned potentials", "space_group": "Pnma", "cell": {"a": 10.767, "b": 7.257, "c": 5.264}, "sites": [["Ca", "4c", 0.0474, 0.25, 0.0469], ["Ru", "8d", 0.1397, 0.5006, 0.5635], ["O", "4c", 0.1481, 0.25, 0.4441], ["O", "4c", 0.3734, 0.25, 0.1775], ["O", "8d", 0.0242, 0.5471, 0.2771], ["O", "8d", 0.2185, 0.0621, 0.8693]]}}, "notes_on_the_results": {"notes": ["Through its 8 O, Ca shares edges with 2 Ca and 6 Ru, and corners with 4 Ru. Through its 6 O, Ru shares edges with 3 Ca and 1 Ru, and corners with 2 Ca and 4 Ru (Ru–O–Ru 140 to 144°).", "Another structure of this formula, one built by analogy with a form of SrRu₂O₆, in space group P-31m, lies 2 meV per atom above the crystal, which counts as a tie, and its volume is about 9% larger.", "The relaxed crystal is itself among the listed phases, one built by analogy with a form of CaTa₂O₆.", "The band gap is direct, at Γ.", "Without a U, the gap in r²SCAN of a compound with moments on an open d shell can be several times too narrow."]}, "run_times": {"relaxation_and_ground_state": ["The learned potential PET-MAD, first guess at the structure, which DFT may not use (36 atoms): 12 s on 4 vCPUs (AMD EPYC).", "r²SCAN single point, 39 runs: from 8 s (36 atoms, 105 k-points, light settings) to 2.4 min (36 atoms, 105 k-points, spin-polarised, light settings) on 16 vCPUs (AMD EPYC), summing to 37 min.", "r²SCAN relaxation, 8 runs (spin-polarised): from 50 s (36 atoms, 48 k-points, 6 steps) to 4.6 min (36 atoms, 96 k-points, 9 steps) on 16 vCPUs (AMD EPYC), summing to 16 min.", "r²SCAN single point, 4 runs (36 atoms, spin-polarised): from 14 s (36 k-points) to 54 s (210 k-points) on 16 vCPUs (AMD EPYC), summing to 2.1 min.", "r²SCAN relaxation, 2 runs (36 atoms, 96 k-points, spin-polarised): 47 s (7 steps) and 53 s (8 steps) on 16 vCPUs (AMD EPYC).", "r²SCAN single point with band energies, 2 runs (36 atoms, 96 k-points, spin-polarised): 47 s (bands at 4 k-points) and 2.0 min (bands at 87 k-points) on 16 vCPUs (AMD EPYC).", "Together these used 16 vCPU-hours."]}}